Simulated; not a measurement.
{"step": "Ir(hfac)(CO)2* → Ir(hfac)(CO)* + CO*", "covered_by": "CO*, 14 in the cell, or 7.7 a nm²", "abbreviations": {"hfac": "hexafluoroacetylacetonate, C5HO2F6"}, "face": "Ir(211)", "about": "Part of a network of reactions for the thermal atomic layer deposition of Ir on itself. The slab was cut from the crystal at rev-vdW-DF2's lattice (a = 3.859 Å), and is 8.5 Å thick, with its lowest 50% of atoms held. It has (111) terraces three atoms wide, between (100) steps. In rev-vdW-DF2's tests of this slab with Cl, CO and an adatom, a finer k-mesh than the energies' moved an energy of adsorption by up to 0.008 eV (0.4%), a wider cell (where the site was the same) by 0.009 eV (0.5%), and more held layers by 0.02 eV (1.2%), where the percentages are of those energies' mean size.", "method": "Plane-wave PAW DFT in our DFT code. rev-vdW-DF2 made the structures and vibrations, from starts that learned potentials proposed, and r²SCAN+rVV10, optB88-vdW and RPBE are single points on those structures. optB88-vdW is close kin to rev-vdW-DF2, so their agreement shows little. RPBE has no dispersion, so it binds large fragments too weakly, to the slab and to each other. A star marks what is adsorbed. Energies are electronic, with no zero-point energy unless they say so. PET-MAD ran with D3 dispersion. The slab is Ir120, with its lowest 60 atoms held, in a cell of 1.82 nm² by 27.5 Å, with a dipole correction. Its k-mesh is 2×2 shifted for structures and 2×2 shifted for energies, which are extrapolated from a Gaussian smearing of 0.2 eV. Each energy had a search for lower electronic states. rev-vdW-DF2's also tested for a magnet, and the other methods have spin only where it found one. In a bond or a structure the slab's atoms are marked (s) and the layer's (l), and z is from the slab's highest atom under the layer alone. Atoms count as bonded within 1.22 times the sum of their covalent radii plus 0.1 Å, and hollows of different stacking aren't told apart. Wavenumbers are with the slab held still, so by the reduced mass the stretch of a bond to one of its atoms is too low, by up to about half where that atom is much the lighter. The layer is held still too, so the stretch of a heavy atom's bond to one of its light atoms can be several times too low. The layer's copies are spectators, and whatever the equation names is added to them. Every structure has that same count, which stay whole on the slab but are arranged anew, and its energy is taken against the layer alone, as its own search arranged it, which needn't be the lowest way. What is added can squeeze the spectators into the rest of a small cell, which can cost more than on a wide face at this coverage. Only a metal atom that is added, bare or in a complex, may bond to spectators, and not if one of its ligands is their like. Any other bond to one counts as another species, and so as another step. Whether such a layer would form, or last at a process's temperature, isn't tested here. Each reactant and product is at its lowest found, in a cell of its own with the whole layer. But Ir(hfac)(CO)2* was sought by landing the free molecule, so a lower form may lie behind a barrier. A path may pass through such a form, and the values still count from the given one.", "the_layer_alone_in_rev-vdW-DF2": {"copies_by_their_bonds": {"C to 1 Ir": 14}}, "search": "The learned potential PET-MAD began 18 scans and 40 guesses with the bonds half made, tried tops in 64 further arrangements of the spectators, and refined the lowest. DFT tried 2 of its lowest paths, and a lower one may exist. Moves between sites, of the spectators too, are taken to be faster than the step.", "known_errors": ["Against 15 barriers of small molecules on Ru, Rh, Ir and NiAl, derived from measurements (three are those of functionals that match molecular beams, one of them RPBE), the mean absolute error was 0.41 eV (46% of the mean size) in rev-vdW-DF2, 0.50 (55%) in r²SCAN+rVV10, 0.35 (39%) in optB88-vdW and 0.16 (18%) in RPBE. On average rev-vdW-DF2 put the 7 from the gas 0.56 eV (77%) too low, the 5 splittings on the surface 0.29 eV (31%) too low and the 3 recombinations 0.28 eV (22%) too high. In rev-vdW-DF2, 29 differences between them of over 0.2 eV (0.87 on average) were 58% off, and 86% had the right sign. So rev-vdW-DF2 missed our pass mark (0.2 eV and 25%, with differences under 50% off and 85% right in sign). RPBE met it. Trends between faces are barely tested. No measured case had a halogen, a precursor or a large ligand, or was on Mo or a silicide.", "In all 26 whole reactions that were checked against tabulated enthalpies (of metal halides, carbonyls and RuO₄), all four methods put the way from the gaseous precursor to the film too far uphill, by a mean 1.6 to 1.9 eV a molecule (47% to 57% of the mean size). Their spread doesn't show this error, and how it's shared among the steps is unknown.", "That check is of clean faces. Among spectators only two values were checked, water's binding among O on Ru and CO's barrier to burning among O on Rh (with 0.44 of a layer, against the measured 0.5), and the mean absolute error was 0.18 eV (20% of the mean size) in rev-vdW-DF2, 0.33 (37%) in r²SCAN+rVV10, 0.18 (21%) in optB88-vdW and 0.27 (30%) in RPBE. These are too few for a pass.", "A lower arrangement may exist. A fragment that is no step's reactant has seldom had such a start.", "Of 161 random states and tops on covered faces, a search twice as long from another seed found one lower by over 0.1 eV for 29 (18%), by 1.12 eV at most, and only a higher one for 25. It found one for 1 of the 2 that had none.", "In 14 random cases with no spin in the narrower cells, VASP's r²SCAN+rVV10 gave the saddles' heights over their two ends within 0.008 eV of this program's on average (1.0% of their mean size), and 0.04 eV at worst."], "outcome": "The top is a saddle that was converged on DFT's forces, with a negative curvature along its mode. DFT relaxations from its two sides gave the structures before and after it. Those could stop at 0.05 eV/Å, so either may be a shelf and no true minimum.", "top_above_the_reactants_eV": {"covered": {"rev-vdW-DF2": 0.17, "r²SCAN+rVV10": 0.17, "optB88-vdW": 0.21, "RPBE": 0.25, "range": "0.08 eV, 40% of their mean size (0.04 eV without RPBE)"}, "clean": {"rev-vdW-DF2": 0.02, "r²SCAN+rVV10": 0.01, "optB88-vdW": 0.01, "RPBE": 0.0}}, "top_above_the_free_molecule_eV": {"covered": {"rev-vdW-DF2": -1.23, "r²SCAN+rVV10": -2.05, "optB88-vdW": -1.21, "RPBE": 3.05, "range": "5.10 eV, 271% of their mean size (0.84 eV without RPBE)", "signs": "differ, but only by RPBE's"}, "clean": {"rev-vdW-DF2": -4.18, "r²SCAN+rVV10": -5.0, "optB88-vdW": -4.11, "RPBE": -1.64}}, "rise_of_the_top_from_the_clean_face_eV": {"rev-vdW-DF2": 2.95, "r²SCAN+rVV10": 2.95, "optB88-vdW": 2.9, "RPBE": 4.69, "range": "1.79 eV, 53% of their mean size (0.05 eV without RPBE)", "signs": "agree"}, "entrance": "PET-MAD pressed the molecule through the layer onto the slab and lifted it off in several ways, and DFT relaxed only the highest point of the lowest one or two, with the height of its centre held and springs that keep its bonds from stretching far, which can raise it. A point whose layer then moved by over 0.8 Å is passed over, so the easiest way in may be lower. It lay 5.0 Å from the slab, and at -0.17 eV against the free molecule in rev-vdW-DF2. So no clear barrier over the gas was seen, but the potential may hide one further in. The layer moved by up to 0.4 Å in that relaxation, so a point further in may lie higher.", "rates": {"about": "By transition-state theory, at kT/h over the highest in free energy of the top and the two sides, with no tunnelling, diffusion or count of equivalent paths. Where two fragments meet, a constant is per site, and is to be multiplied by both coverages. The adsorbate's atoms vibrate harmonically on a rigid slab, with imaginary modes and those under 50 cm⁻¹ raised to that, which understates the entropy of what is loosely bound. They leave out the layer's own vibrations and the entropy of its arrangements. The products apart have no energy here, so no rise to them is counted.", "°C": [200, 300, 400], "forward": {"rev-vdW-DF2_zero_point_change_to_the_top_eV": -0.02, "rev-vdW-DF2_prefactor_over_the_top_at_300_°C_per_s": "6.7e+12", "log10_rate_constant_per_s": {"rev-vdW-DF2": [11.2, 11.5, 11.8], "r²SCAN+rVV10": [11.2, 11.5, 11.7], "optB88-vdW": [10.7, 11.1, 11.4], "RPBE": [10.4, 10.8, 11.2], "range": [0.8, 0.7, 0.6], "range_without_RPBE": [0.5, 0.4, 0.4]}}, "from_the_gas": {"about": "Of an ideal gas that is trapped at every collision, and then either leaves or takes this step, on 15 sites a nm². It assumes a free way to where the path begins, which may be a ready hole in the layer, so the real chance may be orders of magnitude lower.", "collisions_per_site_and_s_at_10_Pa": [3800.0, 3400.0, 3200.0], "log10_chance_per_collision_if_the_way_in_is_free": {"rev-vdW-DF2": [0.0, 0.0, 0.0], "r²SCAN+rVV10": [0.0, 0.0, 0.0], "optB88-vdW": [0.0, 0.0, 0.0], "RPBE": [-39.8, -34.0, -30.0], "range": [39.8, 34.0, 30.0], "range_without_RPBE": [0.0, 0.0, 0.0]}}}, "in_rev-vdW-DF2": {"apart": {"Ir(hfac)(CO)2*": "Ir to 4 Ir; C to 1 Ir (×4); O to 1 Ir"}, "along_the_path": {"before": {"eV_against_the_top_on_the_structures_mesh": -0.05, "parting_Ir1–C2_Å": 2.11, "bonded": "Ir to 5 Ir; C to 1 Ir (×4); O to 1 Ir"}, "top": {"eV_against_the_top_on_the_structures_mesh": 0.0, "parting_Ir1–C2_Å": 2.4, "bonded": "Ir to 5 Ir; C to 1 Ir (×4); O to 1 Ir"}, "after": {"eV_against_the_top_on_the_structures_mesh": -0.19, "parting_Ir1–C2_Å": 3.04, "bonded": "Ir to 5 Ir; C to 1 Ir (×4); O to 1 Ir"}}, "at_the_top": {"bonds_to_the_slab_Å": {"Ir1–Ir(s)": [2.53, 2.64, 2.65, 2.79, 2.95], "C2–Ir(s)": [1.96], "C4–Ir(s)": [2.11], "O6–Ir(s)": [2.01], "C7–Ir(s)": [2.24], "C8–Ir(s)": [2.19]}, "own_bonds_Å": {"Ir1–C2": 2.4, "C2–O3": 1.17, "Ir1–C4": 2.0, "C4–O5": 1.17, "O6–C7": 1.34, "C7–C8": 1.47, "C8–C10": 1.47, "Ir1–O11": 2.07, "C10–O11": 1.24, "C10–C12": 1.56, "C12–F13": 1.33, "C12–F14": 1.35, "C12–F15": 1.36, "C7–C16": 1.55, "C16–F17": 1.36, "C16–F18": 1.34, "C16–F19": 1.34}, "bader_charge_e": -0.65, "bader_charges_e": {"Ir1": 0.41, "C2": 0.88, "O3": -1.05, "C4": 0.82, "O5": -1.04, "O6": -0.98, "C7": 0.58, "C8": -0.11, "C10": 0.93, "O11": -1.07, "C12": 1.8, "F13": -0.62, "F14": -0.61, "F15": -0.61, "C16": 1.79, "F17": -0.64, "F18": -0.61, "F19": -0.62}, "work_function_eV": {"the_layer_alone": 6.36, "with_it": 6.41}, "wavenumbers_cm-1": "197i 33 50 52 72 83 89 99 112 115 129 130 140 160 179 194 196 231 238 247 268 297 332 341 374 387 397 432 443 448 464 468 497 522 552 579 620 655 680 724 788 810 954 1010 1070 1073 1085 1134 1143 1182 1207 1236 1373 1589 1833 1859 3102", "to_the_nearest_spectators_Å": ["H9–C(l) 2.34", "F19–O(l) 2.65", "F17–O(l) 2.69"], "structure_Å": "Ir1 0.00 0.00 0.68; C2 1.73 -1.60 1.12; O3 1.81 -1.81 2.27; C4 -1.15 -1.15 1.84; O5 -1.35 -1.48 2.94; O6 3.96 0.08 1.83; C7 4.11 1.40 1.99; C8 2.98 2.32 2.09; H9 3.28 3.22 2.63; C10 1.66 1.93 2.61; O11 0.78 1.16 2.21; C12 1.35 2.57 3.99; F13 0.10 2.30 4.39; F14 1.51 3.91 3.95; F15 2.22 2.07 4.91; C16 5.37 1.71 2.84; F17 6.50 1.72 2.07; F18 5.53 0.76 3.78; F19 5.29 2.90 3.47; Ir(s) 0.08 -1.06 -1.62; Ir(s) -0.42 1.64 -1.54; Ir(s) 1.99 0.76 -0.88; Ir(s) -2.63 1.15 0.02; Ir(s) -2.05 -1.52 -0.03; Ir(s) 2.46 -1.91 -0.68; Ir(s) 4.44 -0.12 -0.11; Ir(s) 3.78 2.49 0.06; C(l) 3.85 5.31 1.77; O(l) 6.97 4.45 2.14; O(l) 8.04 -0.48 2.19"}}, "notes": ["In RPBE the reactant lies above the free molecule at this structure, so barriers and rates from that state mean little there."], "doubts": ["Some of these results are doubtful; see the notes after them."], "notes_on_the_results": {"doubts": ["On PET-MAD 6 of 56 starts of Ir(hfac)(CO)2* broke up, so it may split where it reaches the slab, as most of those starts put it in a ready hole in the layer. Its state is only the lowest that stayed whole.", "In rev-vdW-DF2 1 of 4 starts of Ir(hfac)(CO)2* on the clean face didn't stay as they were. The lowest of those became Ir(hfac)(CO)* + CO*, 0.40 eV below the given state, which may be short-lived."]}, "run_times": ["a search for a fragment's layers with the learned potential PET-MAD (196 atoms): 5,091 s on 16 vCPUs (AMD EPYC).", "anneals by molecular dynamics, and relaxations with a learned potential, and not DFT (148 atoms): 40 s on one shared H100.", "relaxations with a learned potential, and not DFT (148 atoms): 1 s on one shared H100.", "rev-vdW-DF2 relaxation of a slab in our DFT code, 4 runs (148 atoms): 504 to 1,521 s each on 16 vCPUs (AMD EPYC, Intel Xeon).", "rev-vdW-DF2 single point on a slab in our DFT code, with a search for lower electronic states, 4 runs (148 to 167 atoms): 121 to 2,047 s each on 16 vCPUs (AMD EPYC, Intel Xeon).", "a search for a fragment's poses with the learned potential PET-MAD (139 atoms): 3,022 s on 16 vCPUs (AMD EPYC).", "a search for a step's saddles with the learned potential PET-MAD, 2 runs (139 to 167 atoms): 1,500 to 2,503 s each on 16 vCPUs (AMD EPYC).", "a search for a fragment's poses among spectators with the learned potential PET-MAD (167 atoms): 2,048 s on 16 vCPUs (Intel Xeon).", "rev-vdW-DF2 search for a saddle and its ends in our DFT code, with the learned potential PET-MAD choosing the steps (167 atoms): 4,862 s on 16 vCPUs (Intel Xeon).", "r²SCAN+rVV10 single point on a slab in our DFT code, with a search for lower electronic states, 2 runs (148 to 167 atoms): 381 to 468 s each on 16 vCPUs (AMD EPYC, Intel Xeon).", "optB88-vdW single point on a slab in our DFT code, with a search for lower electronic states, 2 runs (148 to 167 atoms): 105 to 147 s each on 16 vCPUs (AMD EPYC).", "RPBE single point on a slab in our DFT code, with a search for lower electronic states, 2 runs (148 to 167 atoms): 102 to 117 s each on 16 vCPUs (Intel Xeon).", "rev-vdW-DF2 force constants of an adsorbate by finite differences in our DFT code, 4 runs (167 atoms): 1,334 to 2,970 s each on 16 vCPUs (AMD EPYC, Intel Xeon)."]}